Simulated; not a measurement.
{"series": "Pairs of H in oxygen vacancies in amorphous In–Zn oxide (In:Zn = 1:1)", "what_changes": "the site, named by the metals about the O that was taken out", "about": "These values are gathered from the members' own records, and the series may have further members that aren't given here. A pair of members is compared in the methods that have both. The methods disagree on it if two put it in opposite orders, each by more than any stated margin, and it's otherwise too close to tell if one is within that margin. Signs are counted likewise. A percentage is null where the mean size is within the margin. Agreement between methods doesn't show that they're right.", "quantities": [{"quantity": "the level (+2/0) from the conduction edge, in eV", "methods_and_checks": ["Plane-wave PAW DFT, in periodic amorphous cells of about 72 metal atoms that a learned potential quenched and r²SCAN relaxed. r²SCAN found the structures, and the hybrids are single points there. DD-PBE0 has 1/ε∞ of exact exchange, and HISS is a double range-separated hybrid. \"HSE06, relaxed\" is no single point, but has each structure converged again in HSE06. At each charge DFT relaxed starting structures about the site, and for a full shell that stayed there a learned potential proposed more. The lowest form at the site was taken, which needn't be the lowest in the cell. Where hops were searched, it then settled, step by step, into any lower minimum that it reaches with its electrons kept, either over less than 0.2 eV or, if that minimum is no hop away, by a way no higher than its lowest hop. Values are for the settled form unless they say otherwise. At charge 0 only forms with both H on metals were searched, and others may lie lower. At +2, which was searched less widely, the pair is H₂, or one H on metal with a hydroxyl near it. A formation energy has the Fermi level at the conduction edge, counts O from ½O₂ and H from ½H₂ at rest, and has Kumagai and Oba's correction for a charge's images. A level (q/q′) is the Fermi level at which those charges tie. Levels are counted from the same method's conduction edge in the perfect cell, with its atoms at rest, so a negative one is in the gap and a positive one in the band. A site that has no such form, as one that traps nothing, has no value. From each method's conduction edge, 29 levels lay on average 0.57 eV higher in r²SCAN than in the RPA with G₀W₀'s edge, and 0.40 higher in HSE06 (19 and 14% of G₀W₀'s gap). DD-PBE0's and HISS's differed from the RPA's by 2 and 5% of it (root mean squares), though their gaps are 17% wider. In a larger sample r²SCAN's offset from the RPA was about 60% greater in Ga₂O₃ than in In-rich films, and HSE06's 35% (from seven and eight levels), so both probably understate a fall in levels with Ga. Shallow forms may ionise in a larger cell, and are commonest in films with little Ga. We found no measured thermodynamic level or formation energy of this defect in an amorphous film, so those and their trends with composition are unchecked. HSE06's gap of amorphous InGaZnO₄ is 21% under measured ones, and DD-PBE0's and HISS's are 8 to 9% over."], "members": [{"member": "cell 1, site 97 (In2Zn)", "r²SCAN": 0.91, "HSE06": 0.8, "DD-PBE0": 0.5, "HISS": 0.47, "HSE06, relaxed": 0.76}, {"member": "cell 2, site 135 (In4)", "r²SCAN": 1.28, "HSE06": 1.15, "DD-PBE0": 0.85, "HISS": 0.84, "HSE06, relaxed": 1.12}, {"member": "cell 3, site 139 (In3Zn)", "r²SCAN": 1.42, "HSE06": 1.31, "DD-PBE0": 1.02, "HISS": 1.03}, {"member": "cell 4, site 126 (In4)", "r²SCAN": 1.59, "HSE06": 1.39, "DD-PBE0": 1.1, "HISS": 1.0, "HSE06, relaxed": 1.37}, {"member": "cell 5, site 97 (In2Zn2)", "r²SCAN": 0.91, "HSE06": 0.8, "DD-PBE0": 0.5, "HISS": 0.47}, {"member": "cell 6, site 82 (In3)", "r²SCAN": 0.97, "HSE06": 0.82, "DD-PBE0": 0.53, "HISS": 0.46, "HSE06, relaxed": 0.8}, {"member": "cell 7, site 131 (In3Zn)", "r²SCAN": 1.37, "HSE06": 1.2, "DD-PBE0": 0.9, "HISS": 0.82, "HSE06, relaxed": 1.18}], "agreement": {"margin": 0.05, "all methods": {"on_each_member's_sign": {"agree": 7, "disagree": 0}, "on_each_pair's_order": {"agree": 15, "disagree": 0, "too_close_to_tell": 6}}, "HSE06 against r²SCAN": {"on_each_member's_sign": {"agree": 7, "disagree": 0}, "on_each_pair's_order": {"agree": 16, "disagree": 0, "too_close_to_tell": 5}, "mean_difference": -0.14, "mean_absolute_difference_as_percent_of_the_mean_size": 11.6, "mean_absolute_difference_in_changes_between_members_as_percent_of_their_mean_size": 12.4}, "DD-PBE0 against r²SCAN": {"on_each_member's_sign": {"agree": 7, "disagree": 0}, "on_each_pair's_order": {"agree": 16, "disagree": 0, "too_close_to_tell": 5}, "mean_difference": -0.436, "mean_absolute_difference_as_percent_of_the_mean_size": 36.1, "mean_absolute_difference_in_changes_between_members_as_percent_of_their_mean_size": 12.1}, "HISS against r²SCAN": {"on_each_member's_sign": {"agree": 7, "disagree": 0}, "on_each_pair's_order": {"agree": 15, "disagree": 0, "too_close_to_tell": 6}, "mean_difference": -0.48, "mean_absolute_difference_as_percent_of_the_mean_size": 39.8, "mean_absolute_difference_in_changes_between_members_as_percent_of_their_mean_size": 25.7}, "HSE06, relaxed against r²SCAN": {"on_each_member's_sign": {"agree": 5, "disagree": 0}, "on_each_pair's_order": {"agree": 9, "disagree": 0, "too_close_to_tell": 1}, "mean_difference": -0.178, "mean_absolute_difference_as_percent_of_the_mean_size": 14.5, "mean_absolute_difference_in_changes_between_members_as_percent_of_their_mean_size": 9.7}}}, {"quantity": "the level (+2/0) from the conduction edge once each charge has made the most downhill of its lowest few hops, if any, in eV", "methods_and_checks": ["Plane-wave PAW DFT, in periodic amorphous cells of about 72 metal atoms that a learned potential quenched and r²SCAN relaxed. r²SCAN found the structures, and the hybrids are single points there. DD-PBE0 has 1/ε∞ of exact exchange, and HISS is a double range-separated hybrid. \"HSE06, relaxed\" is no single point, but has each structure converged again in HSE06. At each charge DFT relaxed starting structures about the site, and for a full shell that stayed there a learned potential proposed more. The lowest form at the site was taken, which needn't be the lowest in the cell. Where hops were searched, it then settled, step by step, into any lower minimum that it reaches with its electrons kept, either over less than 0.2 eV or, if that minimum is no hop away, by a way no higher than its lowest hop. Values are for the settled form unless they say otherwise. At charge 0 only forms with both H on metals were searched, and others may lie lower. At +2, which was searched less widely, the pair is H₂, or one H on metal with a hydroxyl near it. A formation energy has the Fermi level at the conduction edge, counts O from ½O₂ and H from ½H₂ at rest, and has Kumagai and Oba's correction for a charge's images. A level (q/q′) is the Fermi level at which those charges tie. Levels are counted from the same method's conduction edge in the perfect cell, with its atoms at rest, so a negative one is in the gap and a positive one in the band. A site that has no such form, as one that traps nothing, has no value. From each method's conduction edge, 29 levels lay on average 0.57 eV higher in r²SCAN than in the RPA with G₀W₀'s edge, and 0.40 higher in HSE06 (19 and 14% of G₀W₀'s gap). DD-PBE0's and HISS's differed from the RPA's by 2 and 5% of it (root mean squares), though their gaps are 17% wider. In a larger sample r²SCAN's offset from the RPA was about 60% greater in Ga₂O₃ than in In-rich films, and HSE06's 35% (from seven and eight levels), so both probably understate a fall in levels with Ga. Shallow forms may ionise in a larger cell, and are commonest in films with little Ga. We found no measured thermodynamic level or formation energy of this defect in an amorphous film, so those and their trends with composition are unchecked. HSE06's gap of amorphous InGaZnO₄ is 21% under measured ones, and DD-PBE0's and HISS's are 8 to 9% over."], "members": [{"member": "cell 1, site 97 (In2Zn)", "r²SCAN": 0.91, "HSE06": 0.8, "DD-PBE0": 0.5, "HISS": 0.47, "HSE06, relaxed": 0.76}, {"member": "cell 2, site 135 (In4)", "r²SCAN": 1.12, "HSE06": 1.0, "DD-PBE0": 0.7, "HISS": 0.72, "HSE06, relaxed": 0.97}, {"member": "cell 3, site 139 (In3Zn)", "r²SCAN": 1.38, "HSE06": 1.36, "DD-PBE0": 1.06, "HISS": 1.14}, {"member": "cell 4, site 126 (In4)", "r²SCAN": 1.23, "HSE06": 1.05, "DD-PBE0": 0.76, "HISS": 0.59, "HSE06, relaxed": 1.03}, {"member": "cell 5, site 97 (In2Zn2)", "r²SCAN": 0.91, "HSE06": 0.8, "DD-PBE0": 0.5, "HISS": 0.47}, {"member": "cell 6, site 82 (In3)", "r²SCAN": 0.46, "HSE06": 0.24, "DD-PBE0": -0.05, "HISS": -0.12, "HSE06, relaxed": 0.22}, {"member": "cell 7, site 131 (In3Zn)", "r²SCAN": 1.21, "HSE06": 1.02, "DD-PBE0": 0.73, "HISS": 0.75, "HSE06, relaxed": 0.99}], "agreement": {"margin": 0.05, "all methods": {"on_each_member's_sign": {"agree": 6, "disagree": 1}, "on_each_pair's_order": {"agree": 17, "disagree": 1, "too_close_to_tell": 3}}, "HSE06 against r²SCAN": {"on_each_member's_sign": {"agree": 7, "disagree": 0}, "on_each_pair's_order": {"agree": 17, "disagree": 0, "too_close_to_tell": 4}, "mean_difference": -0.136, "mean_absolute_difference_as_percent_of_the_mean_size": 13.2, "mean_absolute_difference_in_changes_between_members_as_percent_of_their_mean_size": 22.4}, "DD-PBE0 against r²SCAN": {"on_each_member's_sign": {"agree": 6, "disagree": 0, "too_close_to_tell": 1}, "on_each_pair's_order": {"agree": 18, "disagree": 0, "too_close_to_tell": 3}, "mean_difference": -0.431, "mean_absolute_difference_as_percent_of_the_mean_size": 41.8, "mean_absolute_difference_in_changes_between_members_as_percent_of_their_mean_size": 20.8}, "HISS against r²SCAN": {"on_each_member's_sign": {"agree": 6, "disagree": 1}, "on_each_pair's_order": {"agree": 17, "disagree": 1, "too_close_to_tell": 3}, "mean_difference": -0.457, "mean_absolute_difference_as_percent_of_the_mean_size": 44.3, "mean_absolute_difference_in_changes_between_members_as_percent_of_their_mean_size": 42.7}, "HSE06, relaxed against r²SCAN": {"on_each_member's_sign": {"agree": 5, "disagree": 0}, "on_each_pair's_order": {"agree": 8, "disagree": 0, "too_close_to_tell": 2}, "mean_difference": -0.192, "mean_absolute_difference_as_percent_of_the_mean_size": 19.5, "mean_absolute_difference_in_changes_between_members_as_percent_of_their_mean_size": 13.6}}}, {"quantity": "the formation energy at charge +2, in eV", "methods_and_checks": ["Plane-wave PAW DFT, in periodic amorphous cells of about 72 metal atoms that a learned potential quenched and r²SCAN relaxed. r²SCAN found the structures, and the hybrids are single points there. DD-PBE0 has 1/ε∞ of exact exchange, and HISS is a double range-separated hybrid. \"HSE06, relaxed\" is no single point, but has each structure converged again in HSE06. At each charge DFT relaxed starting structures about the site, and for a full shell that stayed there a learned potential proposed more. The lowest form at the site was taken, which needn't be the lowest in the cell. Where hops were searched, it then settled, step by step, into any lower minimum that it reaches with its electrons kept, either over less than 0.2 eV or, if that minimum is no hop away, by a way no higher than its lowest hop. Values are for the settled form unless they say otherwise. At charge 0 only forms with both H on metals were searched, and others may lie lower. At +2, which was searched less widely, the pair is H₂, or one H on metal with a hydroxyl near it. A formation energy has the Fermi level at the conduction edge, counts O from ½O₂ and H from ½H₂ at rest, and has Kumagai and Oba's correction for a charge's images. A level (q/q′) is the Fermi level at which those charges tie. Levels are counted from the same method's conduction edge in the perfect cell, with its atoms at rest, so a negative one is in the gap and a positive one in the band. A site that has no such form, as one that traps nothing, has no value. From each method's conduction edge, 29 levels lay on average 0.57 eV higher in r²SCAN than in the RPA with G₀W₀'s edge, and 0.40 higher in HSE06 (19 and 14% of G₀W₀'s gap). DD-PBE0's and HISS's differed from the RPA's by 2 and 5% of it (root mean squares), though their gaps are 17% wider. In a larger sample r²SCAN's offset from the RPA was about 60% greater in Ga₂O₃ than in In-rich films, and HSE06's 35% (from seven and eight levels), so both probably understate a fall in levels with Ga. Shallow forms may ionise in a larger cell, and are commonest in films with little Ga. We found no measured thermodynamic level or formation energy of this defect in an amorphous film, so those and their trends with composition are unchecked. HSE06's gap of amorphous InGaZnO₄ is 21% under measured ones, and DD-PBE0's and HISS's are 8 to 9% over."], "members": [{"member": "cell 1, site 97 (In2Zn)", "r²SCAN": 1.82, "HSE06": 1.84, "DD-PBE0": 2.44, "HISS": 2.67, "HSE06, relaxed": 1.93}, {"member": "cell 2, site 135 (In4)", "r²SCAN": 1.86, "HSE06": 1.97, "DD-PBE0": 2.56, "HISS": 2.84, "HSE06, relaxed": 2.03}, {"member": "cell 3, site 139 (In3Zn)", "r²SCAN": 1.61, "HSE06": 1.63, "DD-PBE0": 2.22, "HISS": 2.41}, {"member": "cell 4, site 126 (In4)", "r²SCAN": 1.25, "HSE06": 1.49, "DD-PBE0": 2.08, "HISS": 2.57, "HSE06, relaxed": 1.52}, {"member": "cell 5, site 97 (In2Zn2)", "r²SCAN": 1.89, "HSE06": 1.96, "DD-PBE0": 2.56, "HISS": 2.83, "HSE06, relaxed": 2.0}, {"member": "cell 6, site 82 (In3)", "r²SCAN": 1.25, "HSE06": 1.54, "DD-PBE0": 2.13, "HISS": 2.67, "HSE06, relaxed": 1.57}, {"member": "cell 7, site 131 (In3Zn)", "r²SCAN": 1.52, "HSE06": 1.63, "DD-PBE0": 2.22, "HISS": 2.58, "HSE06, relaxed": 1.65}], "agreement": {"margin": 0.05, "all methods": {"on_each_member's_sign": {"agree": 7, "disagree": 0}, "on_each_pair's_order": {"agree": 12, "disagree": 4, "too_close_to_tell": 5}}, "HSE06 against r²SCAN": {"on_each_member's_sign": {"agree": 7, "disagree": 0}, "on_each_pair's_order": {"agree": 17, "disagree": 0, "too_close_to_tell": 4}, "mean_difference": 0.123, "mean_absolute_difference_as_percent_of_the_mean_size": 7.7, "mean_absolute_difference_in_changes_between_members_as_percent_of_their_mean_size": 37.5}, "DD-PBE0 against r²SCAN": {"on_each_member's_sign": {"agree": 7, "disagree": 0}, "on_each_pair's_order": {"agree": 17, "disagree": 0, "too_close_to_tell": 4}, "mean_difference": 0.716, "mean_absolute_difference_as_percent_of_the_mean_size": 44.7, "mean_absolute_difference_in_changes_between_members_as_percent_of_their_mean_size": 36.6}, "HISS against r²SCAN": {"on_each_member's_sign": {"agree": 7, "disagree": 0}, "on_each_pair's_order": {"agree": 12, "disagree": 4, "too_close_to_tell": 5}, "mean_difference": 1.05, "mean_absolute_difference_as_percent_of_the_mean_size": 65.8, "mean_absolute_difference_in_changes_between_members_as_percent_of_their_mean_size": 84.9}, "HSE06, relaxed against r²SCAN": {"on_each_member's_sign": {"agree": 6, "disagree": 0}, "on_each_pair's_order": {"agree": 12, "disagree": 0, "too_close_to_tell": 3}, "mean_difference": 0.185, "mean_absolute_difference_as_percent_of_the_mean_size": 11.6, "mean_absolute_difference_in_changes_between_members_as_percent_of_their_mean_size": 29.5}}}, {"quantity": "the formation energy at charge 0, in eV", "methods_and_checks": ["Plane-wave PAW DFT, in periodic amorphous cells of about 72 metal atoms that a learned potential quenched and r²SCAN relaxed. r²SCAN found the structures, and the hybrids are single points there. DD-PBE0 has 1/ε∞ of exact exchange, and HISS is a double range-separated hybrid. \"HSE06, relaxed\" is no single point, but has each structure converged again in HSE06. At each charge DFT relaxed starting structures about the site, and for a full shell that stayed there a learned potential proposed more. The lowest form at the site was taken, which needn't be the lowest in the cell. Where hops were searched, it then settled, step by step, into any lower minimum that it reaches with its electrons kept, either over less than 0.2 eV or, if that minimum is no hop away, by a way no higher than its lowest hop. Values are for the settled form unless they say otherwise. At charge 0 only forms with both H on metals were searched, and others may lie lower. At +2, which was searched less widely, the pair is H₂, or one H on metal with a hydroxyl near it. A formation energy has the Fermi level at the conduction edge, counts O from ½O₂ and H from ½H₂ at rest, and has Kumagai and Oba's correction for a charge's images. A level (q/q′) is the Fermi level at which those charges tie. Levels are counted from the same method's conduction edge in the perfect cell, with its atoms at rest, so a negative one is in the gap and a positive one in the band. A site that has no such form, as one that traps nothing, has no value. From each method's conduction edge, 29 levels lay on average 0.57 eV higher in r²SCAN than in the RPA with G₀W₀'s edge, and 0.40 higher in HSE06 (19 and 14% of G₀W₀'s gap). DD-PBE0's and HISS's differed from the RPA's by 2 and 5% of it (root mean squares), though their gaps are 17% wider. In a larger sample r²SCAN's offset from the RPA was about 60% greater in Ga₂O₃ than in In-rich films, and HSE06's 35% (from seven and eight levels), so both probably understate a fall in levels with Ga. Shallow forms may ionise in a larger cell, and are commonest in films with little Ga. We found no measured thermodynamic level or formation energy of this defect in an amorphous film, so those and their trends with composition are unchecked. HSE06's gap of amorphous InGaZnO₄ is 21% under measured ones, and DD-PBE0's and HISS's are 8 to 9% over."], "members": [{"member": "cell 1, site 97 (In2Zn)", "r²SCAN": 3.65, "HSE06": 3.44, "DD-PBE0": 3.43, "HISS": 3.62, "HSE06, relaxed": 3.46}, {"member": "cell 2, site 135 (In4)", "r²SCAN": 4.43, "HSE06": 4.27, "DD-PBE0": 4.27, "HISS": 4.53, "HSE06, relaxed": 4.26}, {"member": "cell 3, site 139 (In3Zn)", "r²SCAN": 4.45, "HSE06": 4.26, "DD-PBE0": 4.27, "HISS": 4.46, "HSE06, relaxed": 4.25}, {"member": "cell 4, site 126 (In4)", "r²SCAN": 4.43, "HSE06": 4.28, "DD-PBE0": 4.28, "HISS": 4.58, "HSE06, relaxed": 4.27}, {"member": "cell 5, site 97 (In2Zn2)", "r²SCAN": 3.7, "HSE06": 3.57, "DD-PBE0": 3.56, "HISS": 3.76}, {"member": "cell 6, site 82 (In3)", "r²SCAN": 3.2, "HSE06": 3.19, "DD-PBE0": 3.18, "HISS": 3.59, "HSE06, relaxed": 3.18}, {"member": "cell 7, site 131 (In3Zn)", "r²SCAN": 4.25, "HSE06": 4.02, "DD-PBE0": 4.02, "HISS": 4.22, "HSE06, relaxed": 4.01}], "agreement": {"margin": 0.05, "all methods": {"on_each_member's_sign": {"agree": 7, "disagree": 0}, "on_each_pair's_order": {"agree": 16, "disagree": 0, "too_close_to_tell": 5}}, "HSE06 against r²SCAN": {"on_each_member's_sign": {"agree": 7, "disagree": 0}, "on_each_pair's_order": {"agree": 17, "disagree": 0, "too_close_to_tell": 4}, "mean_difference": -0.154, "mean_absolute_difference_as_percent_of_the_mean_size": 3.8, "mean_absolute_difference_in_changes_between_members_as_percent_of_their_mean_size": 14.2}, "DD-PBE0 against r²SCAN": {"on_each_member's_sign": {"agree": 7, "disagree": 0}, "on_each_pair's_order": {"agree": 17, "disagree": 0, "too_close_to_tell": 4}, "mean_difference": -0.157, "mean_absolute_difference_as_percent_of_the_mean_size": 3.9, "mean_absolute_difference_in_changes_between_members_as_percent_of_their_mean_size": 13.6}, "HISS against r²SCAN": {"on_each_member's_sign": {"agree": 7, "disagree": 0}, "on_each_pair's_order": {"agree": 16, "disagree": 0, "too_close_to_tell": 5}, "mean_difference": 0.0929, "mean_absolute_difference_as_percent_of_the_mean_size": 2.7, "mean_absolute_difference_in_changes_between_members_as_percent_of_their_mean_size": 28.3}, "HSE06, relaxed against r²SCAN": {"on_each_member's_sign": {"agree": 6, "disagree": 0}, "on_each_pair's_order": {"agree": 12, "disagree": 0, "too_close_to_tell": 3}, "mean_difference": -0.163, "mean_absolute_difference_as_percent_of_the_mean_size": 4.0, "mean_absolute_difference_in_changes_between_members_as_percent_of_their_mean_size": 14.1}}}, {"quantity": "the energy of filling the same site's vacancy from H₂, from charge 0 to 0, for each H and with electrons at the conduction edge, in eV", "methods_and_checks": ["Plane-wave PAW DFT, in periodic amorphous cells of about 72 metal atoms that a learned potential quenched and r²SCAN relaxed. r²SCAN found the structures, and the hybrids are single points there. DD-PBE0 has 1/ε∞ of exact exchange, and HISS is a double range-separated hybrid. \"HSE06, relaxed\" is no single point, but has each structure converged again in HSE06. At each charge DFT relaxed starting structures about the site, and for a full shell that stayed there a learned potential proposed more. The lowest form at the site was taken, which needn't be the lowest in the cell. Where hops were searched, it then settled, step by step, into any lower minimum that it reaches with its electrons kept, either over less than 0.2 eV or, if that minimum is no hop away, by a way no higher than its lowest hop. Values are for the settled form unless they say otherwise. At charge 0 only forms with both H on metals were searched, and others may lie lower. At +2, which was searched less widely, the pair is H₂, or one H on metal with a hydroxyl near it. A formation energy has the Fermi level at the conduction edge, counts O from ½O₂ and H from ½H₂ at rest, and has Kumagai and Oba's correction for a charge's images. A level (q/q′) is the Fermi level at which those charges tie. Levels are counted from the same method's conduction edge in the perfect cell, with its atoms at rest, so a negative one is in the gap and a positive one in the band. A site that has no such form, as one that traps nothing, has no value. From each method's conduction edge, 29 levels lay on average 0.57 eV higher in r²SCAN than in the RPA with G₀W₀'s edge, and 0.40 higher in HSE06 (19 and 14% of G₀W₀'s gap). DD-PBE0's and HISS's differed from the RPA's by 2 and 5% of it (root mean squares), though their gaps are 17% wider. In a larger sample r²SCAN's offset from the RPA was about 60% greater in Ga₂O₃ than in In-rich films, and HSE06's 35% (from seven and eight levels), so both probably understate a fall in levels with Ga. Shallow forms may ionise in a larger cell, and are commonest in films with little Ga. We found no measured thermodynamic level or formation energy of this defect in an amorphous film, so those and their trends with composition are unchecked. HSE06's gap of amorphous InGaZnO₄ is 21% under measured ones, and DD-PBE0's and HISS's are 8 to 9% over."], "members": [{"member": "cell 1, site 97 (In2Zn)", "r²SCAN": 0.11, "HSE06": 0.19, "DD-PBE0": 0.18, "HISS": 0.1, "HSE06, relaxed": 0.19}, {"member": "cell 2, site 135 (In4)", "note": "The bare vacancy is shallow in r²SCAN.", "r²SCAN": 0.49, "HSE06": 0.49, "DD-PBE0": 0.47, "HISS": 0.29, "HSE06, relaxed": 0.51}, {"member": "cell 5, site 97 (In2Zn2)", "r²SCAN": 0.12, "HSE06": 0.17, "DD-PBE0": 0.16, "HISS": 0.0}, {"member": "cell 7, site 131 (In3Zn)", "r²SCAN": 0.45, "HSE06": 0.43, "DD-PBE0": 0.43, "HISS": 0.28, "HSE06, relaxed": 0.43}], "agreement": {"margin": 0.05, "all methods": {"on_each_member's_sign": {"agree": 3, "disagree": 0, "too_close_to_tell": 1}, "on_each_pair's_order": {"agree": 4, "disagree": 0, "too_close_to_tell": 2}}, "HSE06 against r²SCAN": {"on_each_member's_sign": {"agree": 4, "disagree": 0}, "on_each_pair's_order": {"agree": 4, "disagree": 0, "too_close_to_tell": 2}, "mean_difference": 0.0275, "mean_absolute_difference_as_percent_of_the_mean_size": 12.8, "mean_absolute_difference_in_changes_between_members_as_percent_of_their_mean_size": 23.8}, "DD-PBE0 against r²SCAN": {"on_each_member's_sign": {"agree": 4, "disagree": 0}, "on_each_pair's_order": {"agree": 4, "disagree": 0, "too_close_to_tell": 2}, "mean_difference": 0.0175, "mean_absolute_difference_as_percent_of_the_mean_size": 12.8, "mean_absolute_difference_in_changes_between_members_as_percent_of_their_mean_size": 22.4}, "HISS against r²SCAN": {"on_each_member's_sign": {"agree": 3, "disagree": 0, "too_close_to_tell": 1}, "on_each_pair's_order": {"agree": 4, "disagree": 0, "too_close_to_tell": 2}, "mean_difference": -0.125, "mean_absolute_difference_as_percent_of_the_mean_size": 42.7, "mean_absolute_difference_in_changes_between_members_as_percent_of_their_mean_size": 42.2}, "HSE06, relaxed against r²SCAN": {"on_each_member's_sign": {"agree": 3, "disagree": 0}, "on_each_pair's_order": {"agree": 2, "disagree": 0, "too_close_to_tell": 1}, "mean_difference": 0.0267, "mean_absolute_difference_as_percent_of_the_mean_size": 11.4, "mean_absolute_difference_in_changes_between_members_as_percent_of_their_mean_size": 26.3}}}, {"quantity": "the energy of filling the same site's vacancy from H₂, from charge +2 to 0, for each H and with electrons at the conduction edge, in eV", "methods_and_checks": ["Plane-wave PAW DFT, in periodic amorphous cells of about 72 metal atoms that a learned potential quenched and r²SCAN relaxed. r²SCAN found the structures, and the hybrids are single points there. DD-PBE0 has 1/ε∞ of exact exchange, and HISS is a double range-separated hybrid. \"HSE06, relaxed\" is no single point, but has each structure converged again in HSE06. At each charge DFT relaxed starting structures about the site, and for a full shell that stayed there a learned potential proposed more. The lowest form at the site was taken, which needn't be the lowest in the cell. Where hops were searched, it then settled, step by step, into any lower minimum that it reaches with its electrons kept, either over less than 0.2 eV or, if that minimum is no hop away, by a way no higher than its lowest hop. Values are for the settled form unless they say otherwise. At charge 0 only forms with both H on metals were searched, and others may lie lower. At +2, which was searched less widely, the pair is H₂, or one H on metal with a hydroxyl near it. A formation energy has the Fermi level at the conduction edge, counts O from ½O₂ and H from ½H₂ at rest, and has Kumagai and Oba's correction for a charge's images. A level (q/q′) is the Fermi level at which those charges tie. Levels are counted from the same method's conduction edge in the perfect cell, with its atoms at rest, so a negative one is in the gap and a positive one in the band. A site that has no such form, as one that traps nothing, has no value. From each method's conduction edge, 29 levels lay on average 0.57 eV higher in r²SCAN than in the RPA with G₀W₀'s edge, and 0.40 higher in HSE06 (19 and 14% of G₀W₀'s gap). DD-PBE0's and HISS's differed from the RPA's by 2 and 5% of it (root mean squares), though their gaps are 17% wider. In a larger sample r²SCAN's offset from the RPA was about 60% greater in Ga₂O₃ than in In-rich films, and HSE06's 35% (from seven and eight levels), so both probably understate a fall in levels with Ga. Shallow forms may ionise in a larger cell, and are commonest in films with little Ga. We found no measured thermodynamic level or formation energy of this defect in an amorphous film, so those and their trends with composition are unchecked. HSE06's gap of amorphous InGaZnO₄ is 21% under measured ones, and DD-PBE0's and HISS's are 8 to 9% over."], "members": [{"member": "cell 1, site 97 (In2Zn)", "r²SCAN": 0.36, "HSE06": 0.22, "DD-PBE0": -0.09, "HISS": -0.19, "HSE06, relaxed": 0.18}, {"member": "cell 2, site 135 (In4)", "r²SCAN": 0.97, "HSE06": 0.82, "DD-PBE0": 0.52, "HISS": 0.42, "HSE06, relaxed": 0.77}, {"member": "cell 3, site 139 (In3Zn)", "r²SCAN": 0.81, "HSE06": 0.68, "DD-PBE0": 0.38, "HISS": 0.28, "HSE06, relaxed": 0.65}, {"member": "cell 4, site 126 (In4)", "r²SCAN": 1.09, "HSE06": 0.93, "DD-PBE0": 0.63, "HISS": 0.5}, {"member": "cell 5, site 97 (In2Zn2)", "r²SCAN": 0.72, "HSE06": 0.56, "DD-PBE0": 0.25, "HISS": 0.04}, {"member": "cell 7, site 131 (In3Zn)", "r²SCAN": 0.61, "HSE06": 0.45, "DD-PBE0": 0.14, "HISS": -0.04, "HSE06, relaxed": 0.43}], "agreement": {"margin": 0.05, "all methods": {"on_each_member's_sign": {"agree": 3, "disagree": 1, "too_close_to_tell": 2}, "on_each_pair's_order": {"agree": 15, "disagree": 0}}, "HSE06 against r²SCAN": {"on_each_member's_sign": {"agree": 6, "disagree": 0}, "on_each_pair's_order": {"agree": 15, "disagree": 0}, "mean_difference": -0.15, "mean_absolute_difference_as_percent_of_the_mean_size": 19.7, "mean_absolute_difference_in_changes_between_members_as_percent_of_their_mean_size": 4.6}, "DD-PBE0 against r²SCAN": {"on_each_member's_sign": {"agree": 5, "disagree": 1}, "on_each_pair's_order": {"agree": 15, "disagree": 0}, "mean_difference": -0.455, "mean_absolute_difference_as_percent_of_the_mean_size": 59.9, "mean_absolute_difference_in_changes_between_members_as_percent_of_their_mean_size": 5.6}, "HISS against r²SCAN": {"on_each_member's_sign": {"agree": 3, "disagree": 1, "too_close_to_tell": 2}, "on_each_pair's_order": {"agree": 15, "disagree": 0}, "mean_difference": -0.592, "mean_absolute_difference_as_percent_of_the_mean_size": 77.9, "mean_absolute_difference_in_changes_between_members_as_percent_of_their_mean_size": 22.6}, "HSE06, relaxed against r²SCAN": {"on_each_member's_sign": {"agree": 4, "disagree": 0}, "on_each_pair's_order": {"agree": 6, "disagree": 0}, "mean_difference": -0.18, "mean_absolute_difference_as_percent_of_the_mean_size": 26.2, "mean_absolute_difference_in_changes_between_members_as_percent_of_their_mean_size": 5.9}}}, {"quantity": "the barrier of the lowest hop found at charge 0 (H moves among the metals), in eV", "methods_and_checks": ["Plane-wave PAW DFT, in periodic amorphous cells of about 72 metal atoms that a learned potential quenched and r²SCAN relaxed. r²SCAN found the structures, and the hybrids are single points there. DD-PBE0 has 1/ε∞ of exact exchange, and HISS is a double range-separated hybrid. \"HSE06, relaxed\" is no single point, but has each structure converged again in HSE06. At each charge DFT relaxed starting structures about the site, and for a full shell that stayed there a learned potential proposed more. The lowest form at the site was taken, which needn't be the lowest in the cell. Where hops were searched, it then settled, step by step, into any lower minimum that it reaches with its electrons kept, either over less than 0.2 eV or, if that minimum is no hop away, by a way no higher than its lowest hop. Values are for the settled form unless they say otherwise. At charge 0 only forms with both H on metals were searched, and others may lie lower. At +2, which was searched less widely, the pair is H₂, or one H on metal with a hydroxyl near it. A hop moves an O or H by over 1.5 Å to another site, or changes what an H is bonded to. It keeps any trapped electrons at every minimum and saddle on its way, and in r²SCAN has a barrier back of at least 0.15 eV. Its barrier is r²SCAN's highest saddle over the start, with no zero-point energy or correction for images. Where it has several, those within 0.1 eV of that one were tested too, and some lower ones, as where its prefactor is large. Its rate adds the waiting time over any of them that lengthens the wait by a quarter or more in some method. An untested one may still be the slowest. A rate is along that one way, and counts no time in any minimum but the start. A hop's end may fall further. A single hop may be undone, so these aren't the activation energies of diffusion. A hop is a site's lowest of its sort in r²SCAN, even where the defect would sooner ionise. A site has no value where none of that sort was converged, and may have none where its search suggests a lower one, so those that have one needn't be typical. Nor has it one in a method in which the hop is shallow, with a filled level at its start or a counted saddle over the conduction edge or within 0.3 eV of it. Against the RPA at the same structures, 36 barriers of defects with H were on average 12% lower in r²SCAN, and 7 to 8% in HSE06 and DD-PBE0, while HISS's scattered by 12%. For 24 of bare vacancies, the root mean square difference was 5% in HSE06 and DD-PBE0, 10% in r²SCAN and 14% in HISS. Converged again in cells eight times as large, in r²SCAN at the lower cutoff, 61 barriers moved by 0.10 eV (root mean square; 12% of their mean), and most where the defect rearranges the film widely. Nine more had saddles whose filled level lay over r²SCAN's conduction edge or within 0.3 eV of it, and at least four of those ionised. Even with their electrons kept at the defect, the nine fell by 25% on average (17% in HSE06 at those structures), and two by over 75%. We found no measured barrier or rate that is known to be this defect's, so these values are unchecked. Models of films' anneals and transistors' drift that were built on like calculations have missed their tests against measurements."], "members": [{"member": "cell 1, site 97 (In2Zn)", "r²SCAN": 0.81, "HSE06": 0.8, "DD-PBE0": 0.81, "HISS": 0.84, "HSE06, relaxed": 0.79}, {"member": "cell 2, site 135 (In4)", "r²SCAN": 0.71, "HSE06": 0.66, "DD-PBE0": 0.67, "HISS": 0.69, "HSE06, relaxed": 0.68}, {"member": "cell 3, site 139 (In3Zn)", "HSE06": 0.61, "DD-PBE0": 0.61, "HISS": 0.79, "HSE06, relaxed": 0.62}, {"member": "cell 4, site 126 (In4)", "r²SCAN": 0.35, "HSE06": 0.46, "DD-PBE0": 0.45, "HISS": 0.49, "HSE06, relaxed": 0.46}, {"member": "cell 5, site 97 (In2Zn2)", "r²SCAN": 0.89, "HSE06": 0.9, "DD-PBE0": 0.9, "HISS": 1.05}, {"member": "cell 6, site 82 (In3)", "r²SCAN": 0.81, "HSE06": 0.63, "DD-PBE0": 0.64, "HISS": 0.48, "HSE06, relaxed": 0.63}, {"member": "cell 7, site 131 (In3Zn)", "r²SCAN": 0.35, "HSE06": 0.52, "DD-PBE0": 0.52, "HISS": 0.79}], "agreement": {"margin": 0.05, "all methods": {"on_each_member's_sign": {"agree": 7, "disagree": 0}, "on_each_pair's_order": {"agree": 10, "disagree": 4, "too_close_to_tell": 7}}, "DD-PBE0 against HSE06": {"on_each_member's_sign": {"agree": 7, "disagree": 0}, "on_each_pair's_order": {"agree": 18, "disagree": 0, "too_close_to_tell": 3}, "mean_difference": 0.00286, "mean_absolute_difference_as_percent_of_the_mean_size": 0.9, "mean_absolute_difference_in_changes_between_members_as_percent_of_their_mean_size": 4.7}, "HISS against HSE06": {"on_each_member's_sign": {"agree": 7, "disagree": 0}, "on_each_pair's_order": {"agree": 12, "disagree": 2, "too_close_to_tell": 7}, "mean_difference": 0.0786, "mean_absolute_difference_as_percent_of_the_mean_size": 18.6, "mean_absolute_difference_in_changes_between_members_as_percent_of_their_mean_size": 87.0}, "r²SCAN against HSE06": {"on_each_member's_sign": {"agree": 6, "disagree": 0}, "on_each_pair's_order": {"agree": 12, "disagree": 0, "too_close_to_tell": 3}, "mean_difference": -0.00833, "mean_absolute_difference_as_percent_of_the_mean_size": 13.4, "mean_absolute_difference_in_changes_between_members_as_percent_of_their_mean_size": 73.3}, "HSE06, relaxed against HSE06": {"on_each_member's_sign": {"agree": 5, "disagree": 0}, "on_each_pair's_order": {"agree": 7, "disagree": 0, "too_close_to_tell": 3}, "mean_difference": 0.004, "mean_absolute_difference_as_percent_of_the_mean_size": 1.3, "mean_absolute_difference_in_changes_between_members_as_percent_of_their_mean_size": 9.6}}}, {"quantity": "the barrier of the lowest hop found at charge 0 (from two H on metals to H₂), in eV", "methods_and_checks": ["Plane-wave PAW DFT, in periodic amorphous cells of about 72 metal atoms that a learned potential quenched and r²SCAN relaxed. r²SCAN found the structures, and the hybrids are single points there. DD-PBE0 has 1/ε∞ of exact exchange, and HISS is a double range-separated hybrid. \"HSE06, relaxed\" is no single point, but has each structure converged again in HSE06. At each charge DFT relaxed starting structures about the site, and for a full shell that stayed there a learned potential proposed more. The lowest form at the site was taken, which needn't be the lowest in the cell. Where hops were searched, it then settled, step by step, into any lower minimum that it reaches with its electrons kept, either over less than 0.2 eV or, if that minimum is no hop away, by a way no higher than its lowest hop. Values are for the settled form unless they say otherwise. At charge 0 only forms with both H on metals were searched, and others may lie lower. At +2, which was searched less widely, the pair is H₂, or one H on metal with a hydroxyl near it. A hop moves an O or H by over 1.5 Å to another site, or changes what an H is bonded to. It keeps any trapped electrons at every minimum and saddle on its way, and in r²SCAN has a barrier back of at least 0.15 eV. Its barrier is r²SCAN's highest saddle over the start, with no zero-point energy or correction for images. Where it has several, those within 0.1 eV of that one were tested too, and some lower ones, as where its prefactor is large. Its rate adds the waiting time over any of them that lengthens the wait by a quarter or more in some method. An untested one may still be the slowest. A rate is along that one way, and counts no time in any minimum but the start. A hop's end may fall further. A single hop may be undone, so these aren't the activation energies of diffusion. A hop is a site's lowest of its sort in r²SCAN, even where the defect would sooner ionise. A site has no value where none of that sort was converged, and may have none where its search suggests a lower one, so those that have one needn't be typical. Nor has it one in a method in which the hop is shallow, with a filled level at its start or a counted saddle over the conduction edge or within 0.3 eV of it. Against the RPA at the same structures, 36 barriers of defects with H were on average 12% lower in r²SCAN, and 7 to 8% in HSE06 and DD-PBE0, while HISS's scattered by 12%. For 24 of bare vacancies, the root mean square difference was 5% in HSE06 and DD-PBE0, 10% in r²SCAN and 14% in HISS. Converged again in cells eight times as large, in r²SCAN at the lower cutoff, 61 barriers moved by 0.10 eV (root mean square; 12% of their mean), and most where the defect rearranges the film widely. Nine more had saddles whose filled level lay over r²SCAN's conduction edge or within 0.3 eV of it, and at least four of those ionised. Even with their electrons kept at the defect, the nine fell by 25% on average (17% in HSE06 at those structures), and two by over 75%. We found no measured barrier or rate that is known to be this defect's, so these values are unchecked. Models of films' anneals and transistors' drift that were built on like calculations have missed their tests against measurements."], "members": [{"member": "cell 1, site 97 (In2Zn)", "HSE06": 1.33, "DD-PBE0": 1.35, "HISS": 1.51, "HSE06, relaxed": 1.32}, {"member": "cell 2, site 135 (In4)", "HSE06": 1.08, "DD-PBE0": 1.1, "HISS": 1.2, "HSE06, relaxed": 1.1}, {"member": "cell 6, site 82 (In3)", "HSE06": 1.32, "DD-PBE0": 1.34, "HISS": 1.32, "HSE06, relaxed": 1.31}, {"member": "cell 7, site 131 (In3Zn)", "HSE06": 1.23, "DD-PBE0": 1.24, "HISS": 1.43, "HSE06, relaxed": 1.22}], "agreement": {"margin": 0.05, "all methods": {"on_each_member's_sign": {"agree": 4, "disagree": 0}, "on_each_pair's_order": {"agree": 4, "disagree": 1, "too_close_to_tell": 1}}, "DD-PBE0 against HSE06": {"on_each_member's_sign": {"agree": 4, "disagree": 0}, "on_each_pair's_order": {"agree": 5, "disagree": 0, "too_close_to_tell": 1}, "mean_difference": 0.0175, "mean_absolute_difference_as_percent_of_the_mean_size": 1.4, "mean_absolute_difference_in_changes_between_members_as_percent_of_their_mean_size": 3.6}, "HISS against HSE06": {"on_each_member's_sign": {"agree": 4, "disagree": 0}, "on_each_pair's_order": {"agree": 4, "disagree": 1, "too_close_to_tell": 1}, "mean_difference": 0.125, "mean_absolute_difference_as_percent_of_the_mean_size": 10.1, "mean_absolute_difference_in_changes_between_members_as_percent_of_their_mean_size": 78.6}, "HSE06, relaxed against HSE06": {"on_each_member's_sign": {"agree": 4, "disagree": 0}, "on_each_pair's_order": {"agree": 5, "disagree": 0, "too_close_to_tell": 1}, "mean_difference": -0.0025, "mean_absolute_difference_as_percent_of_the_mean_size": 1.0, "mean_absolute_difference_in_changes_between_members_as_percent_of_their_mean_size": 10.7}}}, {"quantity": "the barrier of the lowest hop found at charge 0 (from two H on metals to one H on metal and a hydroxyl), in eV", "methods_and_checks": ["Plane-wave PAW DFT, in periodic amorphous cells of about 72 metal atoms that a learned potential quenched and r²SCAN relaxed. r²SCAN found the structures, and the hybrids are single points there. DD-PBE0 has 1/ε∞ of exact exchange, and HISS is a double range-separated hybrid. \"HSE06, relaxed\" is no single point, but has each structure converged again in HSE06. At each charge DFT relaxed starting structures about the site, and for a full shell that stayed there a learned potential proposed more. The lowest form at the site was taken, which needn't be the lowest in the cell. Where hops were searched, it then settled, step by step, into any lower minimum that it reaches with its electrons kept, either over less than 0.2 eV or, if that minimum is no hop away, by a way no higher than its lowest hop. Values are for the settled form unless they say otherwise. At charge 0 only forms with both H on metals were searched, and others may lie lower. At +2, which was searched less widely, the pair is H₂, or one H on metal with a hydroxyl near it. A hop moves an O or H by over 1.5 Å to another site, or changes what an H is bonded to. It keeps any trapped electrons at every minimum and saddle on its way, and in r²SCAN has a barrier back of at least 0.15 eV. Its barrier is r²SCAN's highest saddle over the start, with no zero-point energy or correction for images. Where it has several, those within 0.1 eV of that one were tested too, and some lower ones, as where its prefactor is large. Its rate adds the waiting time over any of them that lengthens the wait by a quarter or more in some method. An untested one may still be the slowest. A rate is along that one way, and counts no time in any minimum but the start. A hop's end may fall further. A single hop may be undone, so these aren't the activation energies of diffusion. A hop is a site's lowest of its sort in r²SCAN, even where the defect would sooner ionise. A site has no value where none of that sort was converged, and may have none where its search suggests a lower one, so those that have one needn't be typical. Nor has it one in a method in which the hop is shallow, with a filled level at its start or a counted saddle over the conduction edge or within 0.3 eV of it. Against the RPA at the same structures, 36 barriers of defects with H were on average 12% lower in r²SCAN, and 7 to 8% in HSE06 and DD-PBE0, while HISS's scattered by 12%. For 24 of bare vacancies, the root mean square difference was 5% in HSE06 and DD-PBE0, 10% in r²SCAN and 14% in HISS. Converged again in cells eight times as large, in r²SCAN at the lower cutoff, 61 barriers moved by 0.10 eV (root mean square; 12% of their mean), and most where the defect rearranges the film widely. Nine more had saddles whose filled level lay over r²SCAN's conduction edge or within 0.3 eV of it, and at least four of those ionised. Even with their electrons kept at the defect, the nine fell by 25% on average (17% in HSE06 at those structures), and two by over 75%. We found no measured barrier or rate that is known to be this defect's, so these values are unchecked. Models of films' anneals and transistors' drift that were built on like calculations have missed their tests against measurements."], "members": [{"member": "cell 1, site 97 (In2Zn)", "HSE06": 1.71, "DD-PBE0": 1.72, "HISS": 1.88, "HSE06, relaxed": 1.7}, {"member": "cell 2, site 135 (In4)", "HSE06": 0.25, "DD-PBE0": 0.26, "HISS": 0.27, "HSE06, relaxed": 0.27}, {"member": "cell 6, site 82 (In3)", "HSE06": 1.35, "DD-PBE0": 1.38, "HISS": 1.63, "HSE06, relaxed": 1.34}, {"member": "cell 7, site 131 (In3Zn)", "r²SCAN": 0.79, "HSE06": 0.87, "DD-PBE0": 0.89, "HISS": 1.06, "HSE06, relaxed": 0.87}], "agreement": {"margin": 0.05, "all methods": {"on_each_member's_sign": {"agree": 4, "disagree": 0}, "on_each_pair's_order": {"agree": 6, "disagree": 0}}, "DD-PBE0 against HSE06": {"on_each_member's_sign": {"agree": 4, "disagree": 0}, "on_each_pair's_order": {"agree": 6, "disagree": 0}, "mean_difference": 0.0175, "mean_absolute_difference_as_percent_of_the_mean_size": 1.7, "mean_absolute_difference_in_changes_between_members_as_percent_of_their_mean_size": 1.4}, "HISS against HSE06": {"on_each_member's_sign": {"agree": 4, "disagree": 0}, "on_each_pair's_order": {"agree": 6, "disagree": 0}, "mean_difference": 0.165, "mean_absolute_difference_as_percent_of_the_mean_size": 15.8, "mean_absolute_difference_in_changes_between_members_as_percent_of_their_mean_size": 16.5}, "HSE06, relaxed against HSE06": {"on_each_member's_sign": {"agree": 4, "disagree": 0}, "on_each_pair's_order": {"agree": 6, "disagree": 0}, "mean_difference": 0.0, "mean_absolute_difference_as_percent_of_the_mean_size": 1.0, "mean_absolute_difference_in_changes_between_members_as_percent_of_their_mean_size": 2.1}}}]}